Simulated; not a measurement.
{"material": "Fe(110) on AlF₃(01−12) (rhombohedral trifluoride structure)", "family": "metal films on oxides and halides", "design": {"metal": "Fe(110)", "substrate": "AlF3(01-12)"}, "interface": "Fe(110) on AlF₃(01−12) (rhombohedral trifluoride structure)", "metal_structure": "bcc", "model": "A clean film on a clean face, at 0 K. It is strained to a common cell with at least six of its atoms to a layer, and never to a smaller one or a multiple of that, even where the two lattices match, so it usually meets the face at many different sites. The work of adhesion is the work to part them, or twice the metal's surface energy if that is less. The contact angle follows from it by the Young–Dupré equation.", "method": "r²SCAN+rVV10 with PAW at 450 eV, in the DFT code. The learned potential PET-MAD searched for the face's reconstruction and the film's placing, and DFT relaxed the lowest that it found, with the ceramic's lower half held and the film's outer layers rigid. There is no dipole correction. Each material's crystal and surface energy, and an insulator's band edges, were calculated once beforehand, and aren't among this design's timed runs.", "check_against_measurements": {"summary": "The work of adhesion was compared with published wetting, mostly read at second hand (Harding 1970, Ogino 1973, Li 1992, Gladkikh 2015, and others). Nearly all is of liquid drops, whose works were divided by 0.78, the median ratio of the liquids' measured tensions to the calculated surface energies. On 46 pairs, changes were 0.73 J/m² off, against 0.84 for predicting none, but changes of substrate alone were no better than predicting none, and Fe, Co and Ni on silica came out about 1 J/m² too low. So the least change is supported only for a change of metal. A single contact angle, fitted to all pairs, does better, at 0.60. Pairs that reacted in the laboratory were left out, though some are allowed here, such as Ti on MgO. The angle was not scored, and the height and the barrier are unchecked. Three pairs that were found later, on Y₂O₃ and BaTiO₃, were missed by 0.4 to 0.6 J/m², and leave those figures nearly as they are. Only 16 of the listed crystals were compared, so the rest are unchecked, as are films of Sb, Bi and compounds.", "properties": {"work of adhesion": {"bar": "missed, with an error in a change of 0.73 J/m² where at most 0.45 was allowed, and 73% of signs right where 80% were needed", "least_change_taken_as_resolved": "0.8 J/m²"}}, "failed": {"a work of adhesion's change between two substrates": "an error in a change of 0.68 J/m², against a bar of 0.45 and 0.60 for predicting no change"}}, "warnings": ["This face is polar, so half of its outermost plane was moved to the slab's other side. A real one may be compensated otherwise.", "PET-MAD has no spin and distorts iron films, so this placing is little better than random. A defect left in the film can lower the work by about 0.25 J/m².", "The pair was screened for reactions by a potential with no spin, which can miss this metal's."], "work_of_adhesion_J_per_m2": 0.64, "work_to_part_J_per_m2": 0.64, "work_to_part_before_sides_relax_J_per_m2": 0.89, "work_to_part_by_PET_MAD_J_per_m2": 0.59, "given_back_as_sides_relax_J_per_m2": {"film": 0.03, "ceramic": 0.22}, "contact_angle_degrees": 141, "metal_surface_energy_J_per_m2": 2.84, "ceramic_surface_energy_mean_of_both_faces_J_per_m2": 1.2, "first_layer_above_highest_ceramic_atom_angstrom": 1.82, "first_layer_to_nearest_ceramic_atom": {"Fe–F": {"least_angstrom": 1.97, "mean_angstrom": 2.74, "film_atoms": 12, "film_atoms_near_the_least": 4, "near_means_within_angstrom": 0.35}, "Fe–Al": {"least_angstrom": 3.63, "mean_angstrom": 3.82, "film_atoms": 12, "film_atoms_near_the_least": 9, "near_means_within_angstrom": 0.35}}, "in_the_top_angstrom_of_a_cell_of_the_bare_face": "1 F", "area_angstrom2": 72.1, "film_principal_strains": [0.03, 0.0117], "angle_as_laid_between_film_shortest_in_plane_bond_and_face_shortest_repeat_degrees": 19.2, "k_mesh": [5, 2, 1], "electron_barrier_with_HSE06_edges_eV": 2.54, "ceramic_HSE06_gap_on_its_mesh_eV": 10.71, "barrier_range_over_the_middle_atoms_eV": 1.2, "barrier_definition": "The bulk's HSE06 conduction edge, lined up on the electrostatic potential at the slab's middle atoms, less the slab's r²SCAN+rVV10 Fermi level. The range is the span of those atoms' line-ups. That span is between single sites of a thin, relaxed slab, and isn't the mean's error. In 173 test designs the innermost atoms alone moved the mean by at most about 0.25 eV.", "bulk_HSE06_and_r2SCAN_edges_seconds_on_16_CPUs": 45, "crystals": ["AlF₃ is indexed in R-3c, with a = 4.802 Å, c = 12.491 Å, as DFT relaxed it. It started from the Crystallography Open Database's entry 1000467, which PET-MAD relaxed first."], "structure_relaxed_by_PET_MAD": {"cell_angstrom": [[0.0, 5.002, 0.0], [-14.405, 0.0, 0.0], [0.0, 0.0, 29.028]], "elements": ["F", "F", "F", "F", "F", "F", "F", "F", "F", "Al", "Al", "Al", "Al", "Al", "Al", "F", "F", "F", "F", "F", "F", "F", "F", "F", "F", "F", "F", "F", "F", "F", "F", "F", "F", "Al", "Al", "Al", "Al", "Al", "Al", "F", "F", "F", "F", "F", "F", "F", "F", "F", "F", "F", "F", "F", "F", "F", "F", "F", "F", "Al", "Al", "Al", "Al", "Al", "Al", "F", "F", "F", "F", "F", "F", "F", "F", "F", "Fe", "Fe", "Fe", "Fe", "Fe", "Fe", "Fe", "Fe", "Fe", "Fe", "Fe", "Fe", "Fe", "Fe", "Fe", "Fe", "Fe", "Fe", "Fe", "Fe", "Fe", "Fe", "Fe", "Fe", "Fe", "Fe", "Fe", "Fe", "Fe", "Fe", "Fe", "Fe", "Fe", "Fe", "Fe", "Fe", "Fe", "Fe", "Fe", "Fe", "Fe", "Fe", "Fe", "Fe", "Fe", "Fe", "Fe", "Fe"], "positions_angstrom": [[-6.719, 2.199, 5.5], [-1.917, 2.199, 5.5], [-11.52, 2.199, 5.5], [-8.314, 0.629, 6.813], [-3.512, 0.629, 6.813], [-13.115, 0.629, 6.813], [-8.71, 3.173, 6.856], [-3.908, 3.173, 6.856], [-13.511, 3.173, 6.856], [-9.601, 4.584, 7.382], [-4.8, 4.584, 7.382], [-14.403, 4.584, 7.382], [-7.235, 2.1, 7.082], [-2.433, 2.1, 7.082], [-12.036, 2.1, 7.082], [-6.246, 3.596, 7.564], [-1.445, 3.596, 7.564], [-11.048, 3.596, 7.564], [-5.834, 0.99, 7.54], [-1.032, 0.99, 7.54], [-10.636, 0.99, 7.54], [-7.662, 2.004, 8.924], [-2.861, 2.004, 8.924], [-12.464, 2.004, 8.924], [-9.056, 4.514, 9.027], [-4.255, 4.514, 9.027], [-13.858, 4.514, 9.027], [-5.759, 2.928, 10.357], [-0.957, 2.928, 10.357], [-10.56, 2.928, 10.357], [-6.245, 0.427, 10.357], [-1.443, 0.427, 10.357], [-11.046, 0.427, 10.357], [-7.202, 1.911, 10.707], [-2.401, 1.911, 10.707], [-12.004, 1.911, 10.707], [-9.603, 4.412, 10.707], [-4.802, 4.412, 10.707], [0.0, 4.412, 10.707], [-8.164, 3.377, 11.118], [-3.364, 3.377, 11.117], [-12.971, 3.379, 11.117], [-8.633, 0.886, 11.117], [-3.831, 0.887, 11.117], [-13.437, 0.887, 11.116], [-5.255, 4.328, 12.528], [-0.508, 4.315, 12.5], [-10.074, 4.307, 12.515], [-6.659, 1.794, 12.432], [-1.852, 1.798, 12.428], [-11.457, 1.814, 12.431], [-8.2, 0.27, 13.982], [-3.407, 0.304, 14.051], [-13.011, 0.29, 13.909], [-8.67, 2.681, 13.952], [-3.842, 2.71, 13.919], [-13.475, 2.703, 13.881], [-9.662, 4.208, 14.28], [-4.851, 4.207, 14.304], [-0.045, 4.219, 14.245], [-7.194, 1.711, 14.08], [-2.373, 1.733, 14.075], [-12.004, 1.729, 14.082], [-6.32, 3.158, 14.578], [-1.506, 3.163, 14.616], [-11.132, 3.168, 14.608], [-5.866, 0.691, 14.656], [-1.059, 0.699, 14.632], [-10.678, 0.693, 14.625], [-9.177, 4.114, 15.917], [-4.383, 4.021, 15.954], [-13.926, 4.113, 15.864], [-23.821, 6.535, 17.926], [-21.549, 7.587, 17.91], [-23.636, 3.983, 17.916], [-21.327, 5.061, 18.017], [-18.96, 6.125, 18.173], [-16.246, 6.833, 18.345], [-13.678, 6.905, 17.892], [-19.37, 8.598, 17.848], [-16.25, 4.288, 18.382], [-13.731, 4.398, 17.803], [-26.076, 5.628, 17.982], [-25.998, 8.062, 17.998], [-24.486, 7.76, 19.72], [-22.204, 8.759, 19.72], [-24.557, 5.243, 19.71], [-22.316, 6.282, 19.696], [-20.061, 7.284, 19.67], [-17.747, 7.951, 19.573], [-14.68, 8.242, 19.592], [-19.828, 4.671, 19.752], [-17.447, 5.442, 19.737], [-14.713, 5.678, 19.547], [-12.466, 6.89, 19.747], [-12.515, 4.39, 19.731], [-23.758, 6.485, 21.51], [-21.358, 7.318, 21.51], [-23.758, 3.984, 21.51], [-21.358, 4.817, 21.51], [-18.957, 5.651, 21.51], [-16.556, 6.485, 21.51], [-14.155, 7.318, 21.51], [-18.957, 8.152, 21.51], [-16.556, 3.984, 21.51], [-14.155, 4.817, 21.51], [-26.159, 5.651, 21.51], [-26.159, 8.152, 21.51], [-24.959, 7.318, 23.528], [-22.558, 8.152, 23.528], [-24.959, 4.817, 23.528], [-22.558, 5.651, 23.528], [-20.157, 6.485, 23.528], [-17.756, 7.318, 23.528], [-15.356, 8.152, 23.528], [-20.157, 3.984, 23.528], [-17.756, 4.817, 23.528], [-15.356, 5.651, 23.528], [-12.955, 6.485, 23.528], [-12.955, 3.984, 23.528]]}, "structure_relaxed_by_DFT": {"cell_angstrom": [[0.0, 5.002, 0.0], [-14.405, 0.0, 0.0], [0.0, 0.0, 29.028]], "elements": ["F", "F", "F", "F", "F", "F", "F", "F", "F", "Al", "Al", "Al", "Al", "Al", "Al", "F", "F", "F", "F", "F", "F", "F", "F", "F", "F", "F", "F", "F", "F", "F", "F", "F", "F", "Al", "Al", "Al", "Al", "Al", "Al", "F", "F", "F", "F", "F", "F", "F", "F", "F", "F", "F", "F", "F", "F", "F", "F", "F", "F", "Al", "Al", "Al", "Al", "Al", "Al", "F", "F", "F", "F", "F", "F", "F", "F", "F", "Fe", "Fe", "Fe", "Fe", "Fe", "Fe", "Fe", "Fe", "Fe", "Fe", "Fe", "Fe", "Fe", "Fe", "Fe", "Fe", "Fe", "Fe", "Fe", "Fe", "Fe", "Fe", "Fe", "Fe", "Fe", "Fe", "Fe", "Fe", "Fe", "Fe", "Fe", "Fe", "Fe", "Fe", "Fe", "Fe", "Fe", "Fe", "Fe", "Fe", "Fe", "Fe", "Fe", "Fe", "Fe", "Fe", "Fe", "Fe"], "positions_angstrom": [[-6.719, 2.199, 5.5], [-1.917, 2.199, 5.5], [-11.52, 2.199, 5.5], [-8.314, 0.629, 6.813], [-3.512, 0.629, 6.813], [-13.115, 0.629, 6.813], [-8.71, 3.173, 6.856], [-3.908, 3.173, 6.856], [-13.511, 3.173, 6.856], [-9.601, 4.584, 7.382], [-4.8, 4.584, 7.382], [-14.403, 4.584, 7.382], [-7.235, 2.1, 7.082], [-2.433, 2.1, 7.082], [-12.036, 2.1, 7.082], [-6.246, 3.596, 7.564], [-1.445, 3.596, 7.564], [-11.048, 3.596, 7.564], [-5.834, 0.99, 7.54], [-1.032, 0.99, 7.54], [-10.636, 0.99, 7.54], [-7.662, 2.004, 8.924], [-2.861, 2.004, 8.924], [-12.464, 2.004, 8.924], [-9.056, 4.514, 9.027], [-4.255, 4.514, 9.027], [-13.858, 4.514, 9.027], [-5.759, 2.928, 10.357], [-0.957, 2.928, 10.357], [-10.56, 2.928, 10.357], [-6.245, 0.427, 10.357], [-1.443, 0.427, 10.357], [-11.046, 0.427, 10.357], [-7.202, 1.911, 10.707], [-2.401, 1.911, 10.707], [-12.004, 1.911, 10.707], [-9.603, 4.412, 10.707], [-4.802, 4.412, 10.707], [0.0, 4.412, 10.707], [-8.163, 3.39, 11.063], [-3.357, 3.39, 11.057], [-12.96, 3.39, 11.056], [-8.646, 0.898, 11.058], [-3.848, 0.898, 11.053], [-13.451, 0.899, 11.054], [-5.259, 4.302, 12.454], [-0.453, 4.314, 12.454], [-10.114, 4.32, 12.425], [-6.696, 1.829, 12.414], [-1.957, 1.81, 12.446], [-11.54, 1.805, 12.442], [-8.194, 0.28, 13.761], [-3.404, 0.27, 13.899], [-12.984, 0.264, 13.92], [-8.682, 2.709, 13.762], [-3.878, 2.725, 13.941], [-13.46, 2.713, 13.861], [-9.623, 4.225, 14.147], [-4.856, 4.23, 14.218], [-0.022, 4.211, 14.214], [-7.235, 1.736, 14.117], [-2.417, 1.722, 14.186], [-12.003, 1.732, 14.185], [-6.329, 3.208, 14.515], [-1.493, 3.197, 14.5], [-11.084, 3.214, 14.511], [-5.847, 0.715, 14.492], [-1.01, 0.695, 14.522], [-10.596, 0.708, 14.524], [-9.042, 4.116, 15.746], [-4.475, 4.225, 15.908], [-13.994, 4.035, 15.891], [-23.295, 6.661, 17.74], [-20.898, 7.484, 17.785], [-23.293, 4.15, 17.712], [-20.953, 5.06, 17.725], [-18.479, 5.833, 17.704], [-16.11, 6.664, 17.743], [-13.705, 7.555, 17.642], [-18.435, 8.243, 17.682], [-16.118, 4.179, 17.728], [-13.747, 5.156, 17.696], [-25.745, 5.89, 17.748], [-25.684, 8.331, 17.777], [-24.517, 7.51, 19.685], [-22.114, 8.332, 19.689], [-24.527, 5.01, 19.675], [-22.117, 5.829, 19.695], [-19.693, 6.65, 19.672], [-17.307, 7.489, 19.692], [-14.917, 8.345, 19.662], [-19.713, 4.153, 19.642], [-17.316, 4.988, 19.674], [-14.925, 5.845, 19.695], [-12.538, 6.705, 19.674], [-12.529, 4.202, 19.648], [-23.34, 6.648, 21.664], [-20.939, 7.481, 21.664], [-23.34, 4.146, 21.664], [-20.939, 4.98, 21.664], [-18.538, 5.814, 21.664], [-16.138, 6.648, 21.664], [-13.737, 7.481, 21.664], [-18.538, 8.315, 21.664], [-16.138, 4.146, 21.664], [-13.737, 4.98, 21.664], [-25.74, 5.814, 21.664], [-25.74, 8.315, 21.664], [-24.54, 7.481, 23.683], [-22.139, 8.315, 23.683], [-24.54, 4.98, 23.683], [-22.139, 5.814, 23.683], [-19.739, 6.648, 23.683], [-17.338, 7.481, 23.683], [-14.937, 8.315, 23.683], [-19.739, 4.146, 23.683], [-17.338, 4.98, 23.683], [-14.937, 5.814, 23.683], [-12.536, 6.648, 23.683], [-12.536, 4.146, 23.683]]}, "run_times": ["search of a film's placings with PET-MAD (120 atoms): 147 s on 16 vCPUs (AMD EPYC).", "r²SCAN+rVV10 relaxation of a slab (120 atoms): 1,097 s on 60 vCPUs (AMD EPYC).", "r²SCAN+rVV10 relaxation of a slab, 4 runs (48 to 72 atoms): 80 to 623 s each on 16 vCPUs (AMD EPYC).", "r²SCAN+rVV10 levels of a slab (120 atoms): 106 s on 60 vCPUs (Intel Xeon)."]}